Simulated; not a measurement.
{"formula": "Pd2PtSb", "space_group": "P4/mmm", "property": "orbital make-up of the electronic states", "method": {"name": "r²SCAN, with Löwdin's projections of the states", "program": "our DFT code", "known_error": "In our tests on 61 crystals, our DFT code and VASP agreed within 0.05 eV on a centre and 1 point on a share nine times in ten, but another choice of orbitals often changes a share by 10 to 60% of itself, and typically moves a centre by 0.1 eV, or by 0.3 for an early metal's d and 0.7 for a metal's p."}, "notes": ["Our DFT code projects the states on free atoms' orbitals, made orthogonal by Löwdin's method, and our own script averages over energy, so counts and shares are approximate.", "A shell's centre is the mean energy of the middle 80% of its filled states, over all its element's atoms, and its marks are the means around their 10% and 90% points. Its count includes its share of the bonds, so a formally empty shell has one too.", "Energies are from the Fermi level, and states are counted down to −12 eV, or −17 for Sb 5s and Sb 5p. A shell may have gaps between its marks, so its centre is a mean and needn't be a level. Weight in a distant band can pull a mark far out, and the centre too.", "Densities of states are of both spins, and are converged to about 5%, except beside narrow peaks and in dips. Those at the Fermi level are averaged over about 0.1 eV, so beside a steep edge they take in its tail.", "The rest of the states lies in shells that aren't named, such as most elements' outer s, or in no orbital, as between the atoms. Most metals' empty p shells aren't projected on, so their neighbours' counts and shares take in part of that weight.", "These states are calculated without spin–orbit coupling, which would split Pt 5d and Sb 5p."], "values": {"filled_shells": {"Pd 4d": {"electrons_per_atom": 9.3, "centre_eV": -3.21, "lower_mark_eV": -5.5, "upper_mark_eV": -1.4}, "Pt 5d": {"electrons_per_atom": 9.1, "centre_eV": -3.48, "lower_mark_eV": -5.7, "upper_mark_eV": -1.4}, "Sb 5s": {"electrons_per_atom": 1.6, "centre_eV": -10.34, "lower_mark_eV": -12.1, "upper_mark_eV": -2.2}, "Sb 5p": {"electrons_per_atom": 3.1, "centre_eV": -5.39, "lower_mark_eV": -7.2, "upper_mark_eV": -1.6}}, "states_at_the_fermi_level_per_eV_per_atom": 0.79, "mean_states_per_eV_per_atom_in_ranges_from_the_fermi_level": {"−1.5 to 0 eV": 0.54, "−0.3 to 0 eV": 0.54, "0 to 0.3 eV": 0.9, "0 to 1.5 eV": 0.48}, "shares_at_the_fermi_level_percent": {"Pd 4d": 40, "Sb 5p": 27, "Pt 5d": 20, "Sb 5s": 3, "the rest": 10}, "states_at_the_fermi_level_per_eV_per_atom_of_its_element": {"Pd 4d": 0.63, "Pt 5d": 0.64, "Sb 5s": 0.093, "Sb 5p": 0.86}}, "structure": {"cell": {"a": 4.018, "c": 4.055}, "sites": [["Pd", "2e", 0, 0.5, 0.5], ["Pt", "1a", 0, 0, 0], ["Sb", "1c", 0.5, 0.5, 0]], "relaxed_in": "r²SCAN", "starting_structure": "a calculated one from the Alexandria database"}, "ground_state": {"method": "r²SCAN", "program": "our DFT code", "energy_above_hull_meV_per_atom": 86, "magnetic_order": "none"}, "notes_on_the_results": {"notes": ["Within 1.5 eV of the Fermi level the density of states, per eV and atom and averaged over about 0.1 eV, is highest (0.99) at +0.10 eV. It stays above half of that from −0.18 to +0.47 eV. Within 1.5 eV of the Fermi level it is lowest (0.28) at the upper end of that range."]}, "run_times": {"this_property": ["Our DFT code, r²SCAN single point with density of states (4 atoms, 9×9×9 k-mesh, 16×16×16 k-mesh for the density of states): 22 s on 4 vCPUs (AMD EPYC)."]}}